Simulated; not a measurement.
{"formula": "BaRhRuO6", "space_group": "P312", "property": "refractive index and optical absorption", "method": {"name": "r²SCAN by independent particles, moved to HSE06's gap, without excitons, local fields, phonons or spin–orbit coupling", "program": "dft", "known_error": "We have no test on magnets, and in our tests on 54 other crystals with direct gaps over 1.2 eV, it missed the refractive index measured below the gap by 3% on average."}, "notes": ["The onsets share the error of HSE06's gap. In our one test on a magnet of a 4d or 5d metal HSE06's gap was about 2 eV wider than the measured one, and in 44 magnetic insulators of 3d metals it missed by 0.7 eV on average.", "The remaining notes are on the crystal's structure and ground state.", "The ground state leaves out spin–orbit coupling, which is strong on Rh and Ru, and can change or remove the moments, and with them the order and any gap.", "r²SCAN can choose the wrong magnetic order, or give one to a crystal that really has none."], "caution": "Some of these results are doubtful; see the notes after them.", "values": {"refractive_index_at_long_wavelengths": 3.3, "electronic_permittivity": 10.9, "refractive_index_at_589_nm": 1.57, "refractive_index_at_589_nm_by_polarisation": {"across c": 1.52, "along c": 1.91}, "birefringence_at_long_wavelengths": 1.301, "birefringence_at_589_nm": 0.385, "abbe_number": null, "onset_of_direct_absorption_at_1_per_μm_eV": 1.24, "onset_above_band_gap_eV": 0.22, "onset_of_direct_absorption_at_10_per_μm_eV": 1.26, "direct_absorption_at_589_nm_per_μm": 38, "efficiency_of_an_ideal_solar_cell_0.5_μm_thick_by_direct_absorption_percent": 25.4}, "structure": {"cell": {"a": 5.246, "c": 5.595}, "sites": [["Ba", "1a", 0, 0, 0], ["Rh", "1d", "1/3", "2/3", 0.5], ["Ru", "1f", "2/3", "1/3", 0.5], ["O", "6l", 0.3936, 0.0052, 0.3091]], "relaxed_in": "r²SCAN", "starting_structure": "a calculated one from the Alexandria database"}, "ground_state": {"method": "r²SCAN", "program": "dft", "energy_above_hull_meV_per_atom": 21, "magnetic_order": "antiferromagnetic"}, "notes_on_the_results": {"notes": ["Every transition is moved up by 0.96 eV, which makes the least direct gap 1.24 eV, as in HSE06. The band gap in HSE06 is 1.02 eV, and without phonons nothing is absorbed between the two.", "The transition across r²SCAN's least direct gap is weak: its Kane energy 2|p|²/m is 0.48 eV, as a mean over polarisations (0.72 across c and 0.00 along c). No transition at that point up to 3.0 eV higher has a mean Kane energy of 1 eV. But absorption is strong just above that gap, so the transition across the least direct gap doesn't describe the edge.", "Some polarisation reaches 1 per μm at 1.24 eV, and at 1.48 eV all of them do, a spread of 0.24 eV. By axis, it is first reached at 1.24 eV across c and 1.48 eV along c.", "Up to 8 eV, the mean ε₂, smoothed, has 5 peaks, of which the lowest in energy and the most prominent are 16 at 1.5 eV, 9.2 at 2.7 eV, 4.6 at 4.4 eV and 7.1 at 7.4 eV.", "Light of 589 nm lies above the direct gap, so the index there is the real part of a complex one, which we haven't tested and which can change fast with the wavelength. The mean index doesn't rise from 656 nm to 486, where it is 2.66 and 2.48, so it has no Abbe number.", "Sunlight (AM1.5G) offers 47.1 mA/cm² above the band gap of 1.02 eV, of which a film 500 nm thick on a mirror, with no reflection at its front, absorbs 38.1 by direct transitions. With only the radiative loss of a perfect absorber with that gap, a film's efficiency would be 25.4%. That is as uncertain as the absorption near the edge.", "The shift exceeds the gap that it corrects, so the strength of the absorption near the edge is uncertain. Where that absorption is strong, the index is uncertain too, even at long wavelengths. In a magnet one shift for all transitions is crude, and those within an ion's own shell, which colour many such crystals, are missing.", "HSE06 can hold up moments and open a false gap in a compound of a 4d or 5d metal that is really a metal, as many ruthenates and molybdates are.", "The remaining notes are on the crystal's structure and ground state.", "Without a U, the gap in r²SCAN of a compound with moments on an open d shell can be several times too narrow."]}, "run_times": {"this_property": ["HSE06 single point with band energies (18 atoms, 32 k-points, bands at 2 k-points, spin-polarised): 84 s on 16 vCPUs (AMD EPYC).", "r²SCAN single point with independent-particle optics, 2 runs (18 atoms, 500 k-points, spin-polarised): 1.7 min (1 k-point for the optics, 52 empty bands) and 24 min (87 empty bands) on 16 vCPUs (AMD EPYC).", "Together these used 7.2 vCPU-hours."]}}